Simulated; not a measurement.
{"formula": "NbNiP", "space_group": "Pnma", "property": "Seebeck coefficient against doping and temperature", "of": {"carriers": "electrons"}, "method": {"name": "Boltzmann equation at a constant relaxation time, on HSE06's bands with spin–orbit coupling, as our own script fitted them to its levels and r²SCAN's", "program": "The DFT code and BoltzTraP2 26.3.1", "known_error": "In our tests on five undoped semimetals at 300 K, it had the wrong sign in two, and missed the measured coefficients by 8 to 79 μV/K, while it gave another, Fe₂VAl, a false gap of about 1 eV. In later tests with the DFT code on ScAs and WSi₂, whose bands overlap by over 1 eV, it had the right signs, and missed their small coefficients by up to 7 μV/K. Our only test on a doped crystal whose bands overlap by over 0.1 eV in r²SCAN was Cu₃SbSe₄, which is really a semiconductor, and there it missed measured coefficients by up to 370 μV/K."}, "notes": ["BoltzTraP2 interpolated the bands from 832 k-points that symmetry leaves distinct, and misses further points near the edges by about 15 meV.", "Each mass is that of one parabolic band with as many electrons and the same conductivity or Seebeck coefficient. Those are of the electrons alone, and count the undoped crystal's own among them.", "The values without an axis are for grains of all orientations side by side.", "While one sign of carrier conducts, the coefficient depends on how the relaxation time changes with energy, and not on its length. The second set of values has scattering in proportion to the density of states, which in doped crystals missed measurements by more, nearly always falling short, and sometimes had the wrong sign. Among undoped semimetals it had the measured sign in CoSi, NbP, NbAs, TaAs and ScAs, but on r²SCAN's bands not in Fe₂VAl.", "Doping only moves the Fermi level in the static crystal's bands, which is crude at 10²¹ per cm³. Phonon drag and polarons are left out, and whether the crystal can be so doped or so heated isn't calculated."], "caution": "Some of these results are doubtful; see the notes after them.", "structure": {"cell": {"a": 6.115, "b": 3.577, "c": 7.057}, "sites": [["Nb", "4c", 0.0209, 0.25, 0.1667], ["Ni", "4c", 0.1508, 0.25, 0.5684], ["P", "4c", 0.2842, 0.25, 0.8791]], "relaxed_in": "r²SCAN", "starting_structure": "a calculated one from the Materials Project"}, "values": {"seebeck_coefficient_microvolt_per_K": null}, "ground_state": {"method": "r²SCAN", "program": "dft", "energy_above_hull_meV_per_atom": 0, "magnetic_order": "none"}, "notes_on_the_results": {"notes": ["The interpolation misses further points near the edges by about 15 meV, which is more than our check allows. So the figures are only a guide, and aren't counted as this crystal's values.", "The bands are r²SCAN's, corrected by a fit to HSE06's own levels at 66 k-points. Near the edges the fit misses a point that is left out of it by about 21 meV, on average.", "The bands have an overlap of 0.44 eV, against an overlap of 0.35 eV in r²SCAN with spin–orbit coupling. A narrow gap or an overlap can change much with the method, and these results with it. HSE06 was made self-consistent on a thin k-mesh, which can widen a narrow gap by about 0.05 eV.", "Within 0.3 eV of their bottom, the conduction bands have minima at a point near k = (0.5, 0.17, 0.48) (2 valleys, shared by 2 bands), at a point near k = (0, 0.23, 0) (2 valleys, 0.15 eV higher), at a point near k = (0.32, 0, 0.1) (4 valleys, 0.22 eV higher), at a point near k = (0, 0.08, 0.17) (4 valleys, 0.26 eV higher) and further off at other points. Here k is in the reciprocal axes of the conventional cell. Near the valence band's top the fit misses one of HSE06's own levels by 26 meV. Valleys with a barrier of under 15 meV between them count as one.", "If the real crystal has a gap, even HSE06 may leave it too narrow or closed, since the structure was relaxed without one, which can move the bonds that set it.", "The undoped crystal's own electrons and holes change the coefficient by 10 μV/K or more up to 10²¹ per cm³ at 300 K, up to 10²¹ at 600 K and up to 10²¹ at 900 K, and the second set's often at heavier doping and lower temperature too. Those values, of which some even have their sign reversed, hang on the overlap, and on giving electrons and holes the same relaxation time.", "The undoped values hang on the overlap, and the coefficient above all on the assumption that electrons and holes have the same relaxation time. At 300, 600 and 900 K the two sets disagree even in its sign, so the bands alone don't settle it.", "The highest power factor is sought among the dopings of 10¹⁷ to 10²¹ per cm³ that give the coefficient the carriers' own sign, and leave the Fermi level within 0.5 eV of the overlap. At 300, 600 and 900 K it is still rising at one of those limits. At 300, 600 and 900 K its coefficient is under 100 μV/K in size, so the carriers' own conduction of heat would leave a poor thermoelectric."]}, "run_times": {"this_property": ["r²SCAN+SOC single point with band energies, 14 runs (12 atoms, 320 k-points): from 24 s (bands at 6 k-points) to 40 s (bands at 86 k-points) on 16 vCPUs (AMD EPYC), summing to 7.8 min.", "Gaussian-process model of a hybrid's correction to the bands, 5 runs: 2 to 4 s each on 4 vCPUs (Intel Xeon), summing to 15 s.", "HSE06+SOC single point with band energies, 5 runs (12 atoms, 45 k-points, light settings): from 7.2 min (bands at 9 k-points) to 9.0 min (bands at 12 k-points) on 16 vCPUs (AMD EPYC), summing to 42 min.", "BoltzTraP2, band interpolation and Boltzmann transport (12 atoms, 14 bands, 832 irreducible k-points): 31 s on 4 vCPUs (Intel Xeon).", "BoltzTraP2, band interpolation and search for valleys (12 atoms, 14 bands, 832 irreducible k-points): 26 s on 4 vCPUs (Intel Xeon).", "Together these used 13 vCPU-hours."]}}